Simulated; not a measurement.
{"formula": "CdCO3", "space_group": "R-3c", "property": "the elastic constants, and the bulk, shear and Young's moduli", "method": {"name": "small strains, starting from the crystal as relaxed in r²SCAN", "program": "our DFT code", "run_in": "r²SCAN", "as_run": ["Our DFT code strained the relaxed crystal, in r²SCAN."], "by_quantity": ["bulk modulus: r²SCAN, Hill's mean"], "in_general": "The cell is strained slightly along each independent direction, its atoms are relaxed, and the elastic constants are read from the stresses, in the ground state's own method and magnetic order. The moduli are Hill's means for a dense polycrystal at 0 K. They say how a perfect crystal gives at first, and nothing of when it yields or breaks. Our DFT code, VASP or ABINIT gives the forces and stresses, and our own scripts fit the constants to them. Outside our DFT code they also relax the atoms, and they correct VASP's stress for its cutoff."}, "notes": ["Our DFT code strained the relaxed crystal, in r²SCAN."], "values": {"bulk_modulus_in_GPa": 107, "shear_modulus_in_GPa": 36, "Young's_modulus_in_GPa": 97}, "structure": {"cell": {"a": 4.944, "c": 16.293}, "sites": [["Cd", "6b", 0, 0, 0], ["C", "6a", 0, 0, 0.25], ["O", "18e", 0.2601, 0, 0.25]], "relaxed_in": "r²SCAN", "starting_structure": "a measured one from the Crystallography Open Database"}, "notes_on_the_results": {"notes": ["Elastic constants in GPa (atoms relaxed under strains of about 1%, x along a and y in the plane of a and b): C₁₁ = 193, C₁₂ = 100, C₁₃ = 81.3, C₃₃ = 107, C₄₄ = 36.1, C₁₄ = 15.4.", "A polycrystal, by Hill's mean: bulk modulus 107 GPa, shear modulus 35.9 GPa, Young's modulus 96.9 GPa, Poisson's ratio 0.35."]}, "run_times": {"this_calculation": ["Our DFT code, r²SCAN relaxation in a fixed cell for the elastic constants, 4 runs (10 atoms, 196 k-points, 5 steps): 8 to 43 s each on 16 vCPUs, summing to 77 s.", "Our DFT code, r²SCAN relaxation in a fixed cell for the elastic constants (10 atoms, 196 k-points, 1 step): 8 s on 4 vCPUs (AMD EPYC).", "Together these used 21 vCPU-minutes."]}}